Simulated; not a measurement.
{"formula": "SrSn2Cl6·5H2O", "space_group": "C2/c", "property": "point defect", "of": {"defect": "In on Sn's site"}, "method": {"name": "r²SCAN+rVV10 supercell at one k-point, searched from several starting structures in PBEsol, corrected for its size, and set against HSE06's band edges", "program": "VASP 6.6.1, with our DFT code for the band edges and the permittivity, and pydefect 0.10.1 for the correction"}, "notes": ["Charges from +1 to −1 were calculated, in a supercell of 96 atoms whose images lie 10.6 Å apart. There, at one mean-value k-point, away from Γ, VASP relaxed ten defect structures with PBEsol, and then, with r²SCAN+rVV10, the best at each charge that the defect held. A relaxation stops, often at its first step in the second functional, once it is predicted to gain under 4 meV more in the first or 8 meV in the second, and that gain is counted. One that runs out of steps may have up to 50 meV left. The size correction (after Kumagai and Oba) uses a static permittivity of 9.8 to 15.2 by axis.", "The remaining notes are on the crystal's structure and ground state.", "The gap in r²SCAN+rVV10 is typically 20 to 30% too narrow, by our tests."], "caution": "Some of these results are doubtful; see the notes after them.", "structure": {"cell": {"a": 14.737, "b": 11.898, "c": 8.95, "beta": 115.77}, "sites": [["Sr", "4e", 0, 0.0076, 0.25], ["Sn", "8f", 0.1331, 0.3954, 0.9806], ["O", "4e", 0, 0.218, 0.25], ["O", "8f", 0.0757, 0.0911, 0.5627], ["O", "8f", 0.1822, 0.0737, 0.3152], ["H", "8f", 0.0573, 0.2673, 0.2741], ["H", "8f", 0.0567, 0.1702, 0.5439], ["H", "8f", 0.1489, 0.0936, 0.6241], ["H", "8f", 0.1861, 0.117, 0.2259], ["H", "8f", 0.2226, 0.1152, 0.4157], ["Cl", "8f", 0.0576, 0.3668, 0.5935], ["Cl", "8f", 0.1416, 0.1739, 0.9634], ["Cl", "8f", 0.1909, 0.3592, 0.3004]], "relaxed_in": "r²SCAN+rVV10", "starting_structure": "a calculated one from the Materials Project"}, "values": {"host_band_gap_eV": 4.82, "stable_charges": [1, -1], "transition_levels": [{"charges": "+1/-1", "above_valence_band_eV": 2.15, "below_conduction_band_eV": 2.67}], "formation_energy_with_fermi_level_at_valence_band_top_eV": {"+1": -1.06, "0": 1.32, "-1": 3.24}, "formation_energy_with_fermi_level_in_mid_gap_eV": 0.83, "growth_for_these_energies": {"chemical_potentials_from_elements_at_0_K_eV": {"In": -1.6, "Sn": -0.82}, "in_equilibrium_with": ["solid SnCl₂ from the Materials Project", "solid SnCl₂·2H₂O from the Materials Project", "solid InCl₃ (structure by analogy)", "solid SnO₂ from the Materials Project", "solid SnCl₄·5H₂O from the Materials Project"]}, "capture_of_a_carrier": {"charge_before": 0, "captures": "electron", "zero_phonon_line_eV": 2.9, "relaxation_energy_eV": 1.39, "mean_phonon_energy_meV": 40, "huang_rhys_factor": 34.8, "classical_barrier_to_nonradiative_capture_eV": 0.41, "emission_peak_if_radiative_eV": 1.51, "emission_width_at_300_K_eV": 0.69}}, "ground_state": {"method": "r²SCAN+rVV10", "program": "our DFT code", "energy_above_hull_meV_per_atom": 2, "magnetic_order": "none"}, "notes_on_the_results": {"notes": ["Aligned by the mean electrostatic potential, HSE06's valence-band top lies 0.34 eV below r²SCAN+rVV10's, and its conduction-band bottom 0.26 eV above r²SCAN+rVV10's, whose gap is 4.22 eV with the supercell's settings. These values leave out spin–orbit coupling, which narrows the ground state's gap by 0.09 eV. Unless it is said below, a deep level stays put while those edges move, so its depth changes by that edge's shift.", "The level (+1/−1) takes more than one electron at once (negative U), and there the charge 0 lies 0.23 eV higher.", "At a charge of −1, it has 7 Cl at 2.95 to 3.49 Å, 2 H at 3.08 to 3.57 Å and 1 O at 3.13 Å, where Sn had 7 Cl at 2.61 to 3.61 Å, 2 H at 3.24 to 3.60 Å and 1 O at 3.31 Å. At a charge of +1, it has 6 Cl at 2.49 to 2.68 Å, where Sn had 4 Cl at 2.61 to 3.16 Å, and lies 0.5 Å off the site, and one Cl atom has moved 1.1 Å towards the defect's site.", "By these energies the crystal can't form from Cl₂, H₂ and O₂ at 1000 K and 1 bar (−1.20 eV for Cl, −0.71 eV for H and −1.10 eV for O), so, of the growths that its competing phases allow, the one that needs the least of those gases is taken, whether or not it is the best. These energies put the crystal 2 meV per atom above its competing phases of other formulas, which is within the functional's error, so it is taken as level with them, which narrows the chemical potentials' range or fixes them.", "At a charge of 0 the defect can capture an electron from the conduction-band bottom, which frees 2.90 eV. The atoms then move, by 6.5 amu^½ Å in mass-weighted distance, and give 1.39 eV to phonons, so the emission peaks at 1.51 eV. Of that relaxation, 0.37 eV is the correction for the cell's size, mostly for the ions' polarisation beyond it. The motion and its forces are only those within the cell. By the forces that set off that motion, the phonons' mean energy is 40 meV, and so the Huang–Rhys factor is 35. That makes the band 0.55 eV wide at half its height in the cold, and 0.69 eV at 300 K. The two states' parabolas cross 0.41 eV up, which is the classical barrier to capture without light. Any error in HSE06's gap passes into these energies. This capture is at the level (0/−1), 1.92 eV above the valence-band top and 2.90 eV below the conduction-band bottom. That isn't among the levels above, since the state at a charge of 0 misses being stable by 0.23 eV where it comes nearest. In that state, with one unpaired electron and 57% of the atoms' spin on one In, it has 5 Cl at 2.59 to 3.09 Å, where Sn had 5 Cl at 2.61 to 3.24 Å. Stiff modes rule the phonons' mean energy, so the Huang–Rhys factor is a lower bound. The electron is taken from its band's edge, though by this method it first traps itself in this crystal, by 1.37 eV, which would lower the zero-phonon line by as much. In our tests in GaN, this method's emission peaks were 0.15 to 0.9 eV too low.", "With the Fermi level less than 1.06 eV above the valence-band top, or less than 1.58 eV below the conduction-band bottom, its energy is below zero, so it would form until it had pushed the Fermi level back.", "Only the nearest neighbours are listed, so longer bonds may be left out. HSE06 often makes so wide a gap too narrow, by a few tenths of an eV or, in the widest, by over 2 eV, so levels may lie further from one edge or both than is given, and one just inside the true gap may be missed. The edges' error also passes into the formation energies of charged states, and of those with a shallow or localised carrier."], "on_the_method": {"known_error": "Twenty donors' levels were 0.15 eV from measured ones on average, but the seven deeper than 0.1 eV were 0.4 off and the worst 1.4; formation energies were 0.5 eV off for Schottky and Frenkel pairs, nearly all in halides, and a like calculation of neutral oxygen vacancies was 0.8 eV off."}}, "run_times": {"this_property": ["Our DFT code, r²SCAN single point, 2 runs (48 atoms): 11 s (18 k-points) and 36 s (75 k-points) on 16 vCPUs.", "Our DFT code, r²SCAN single point with band energies, 3 runs (48 atoms, 18 k-points): from 26 s (bands at 45 k-points) to 37 s (bands at 75 k-points) on 16 vCPUs (AMD EPYC), summing to 93 s.", "Our DFT code, HSE06 single point with band energies (48 atoms, 12 k-points, bands at 4 k-points): 3.1 min on 32 vCPUs (AMD EPYC).", "Our DFT code, r²SCAN single point with band energies (48 atoms, 36 k-points, bands at 4 k-points): 13 s on 16 vCPUs (AMD EPYC).", "Our DFT code, r²SCAN DFPT Γ-point phonons, permittivity and Born charges with their ground state (48 atoms, 18 k-points, further k-points of its own for the field's response): 2.3 min on 16 vCPUs (AMD EPYC).", "pydefect, finite-size charge corrections, 11 runs: 2 to 3 s each on 4 vCPUs, summing to 25 s.", "Its runs, timed or not, include those on the perfect crystal, and any on an element, but not those behind its hull of competing phases."]}}